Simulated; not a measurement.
{"formula": "HgBeS2", "space_group": "Pna2_1", "property": "self-trapping of a carrier as a small polaron", "of": {"carrier": "hole"}, "method": {"name": "r²SCAN supercell at one k-point, searched from several distortions in PBEsol, with the carrier's self-interaction avoided by taking its energy from an orbital of the distorted, neutral cell and its forces from a run with a twentieth of it, and corrected for the cell's size", "program": "VASP 6.6.1, with our DFT code for the permittivities, and pydefect 0.10.1 for the correction", "known_error": "In 34 cases in oxides and halides, of which only three were free holes, it agreed with measurement on whether a carrier traps itself."}, "notes": ["The values leave out spin–orbit coupling.", "The remaining notes are on the crystal's structure and ground state.", "The gap in r²SCAN is typically 20 to 30% too narrow, by our tests."], "caution": "Some of these results are doubtful; see the notes after them.", "values": {"trapping_energy_eV": 0.0}, "structure": {"cell": {"a": 6.446, "b": 7.65, "c": 6.249}, "sites": [["Hg", "4a", 0.0867, 0.1249, 0], ["Be", "4a", 0.0701, 0.6254, 0.0065], ["S", "4a", 0.0507, 0.5936, 0.6683], ["S", "4a", 0.1122, 0.1553, 0.5956]], "relaxed_in": "r²SCAN", "starting_structure": "a calculated one from the Alexandria database"}, "ground_state": {"method": "r²SCAN", "program": "our DFT code", "energy_above_hull_meV_per_atom": 44, "magnetic_order": "none"}, "notes_on_the_results": {"notes": ["The supercell has 64 atoms, and its images lie 11.8 Å apart. In that cell, at one mean-value k-point, away from Γ, VASP relaxed four starting distortions with PBEsol, and then with r²SCAN the lowest that stayed localised and the likeliest that didn't. In r²SCAN, at that k-point, the undistorted cell's highest filled orbital is 79% on S and 17% on Hg, counting only what lies within spheres about the atoms.", "No self-trapped hole was found. Held on a pair of S that were 3.41 Å apart, it costs 0.21 eV more than a free hole at the valence-band top, and is on the verge of spreading out. So the trapping energy is given as 0. A large polaron, wider than the cell, isn't ruled out.", "A starting distortion around a single atom was calculated for S, and for no other element. The valence-band top is mixed with Hg's 5d levels, which r²SCAN puts too high. That favours a free hole, so a hole that would trap itself may have been missed."]}, "run_times": {"this_property": ["Our DFT code, r²SCAN single point (16 atoms, 36 k-points): 13 s on 4 vCPUs (AMD EPYC).", "Our DFT code, r²SCAN DFPT Γ-point phonons, permittivity and Born charges with their ground state (16 atoms, 54 k-points, further k-points of its own for the field's response): 54 s on 16 vCPUs (AMD EPYC).", "pydefect, finite-size charge corrections, 2 runs: 2 to 4 s each on 4 vCPUs (AMD EPYC)."]}}